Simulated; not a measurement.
{"formula": "Fr2YAgCl6", "space_group": "Fm-3m", "property": "spin–orbit splittings at the band edges", "method": {"name": "r²SCAN with spin–orbit coupling", "program": "dft", "known_error": "In our tests on 11 semiconductors with no atom heavier than tellurium, r²SCAN's split-off energies were typically 5% under the measured ones (in Carrier and Wei, arXiv:cond-mat/0403409), while its gaps are usually too narrow, and its spin splittings have had only one test against measurement (Sakano et al., arXiv:1205.3005)."}, "notes": ["The bands, and so the gap, were made self-consistent with spin–orbit coupling, with no atom moved.", "The crystal has an inversion, which with time reversal keeps every level twofold, so no band's spins are split.", "The remaining notes are on the crystal's structure and ground state.", "Nearly all the compounds of Fr from which the hull is built are copies of like elements' compounds, so a missing competing phase is likelier than usual.", "r²SCAN+rVV10 puts Cu's and Ag's filled d levels too high, so such a compound's gap is typically 1 to 2 eV too narrow, and can close."], "values": {"r²SCAN_gap_without_the_coupling_eV": 4.41, "r²SCAN_gap_with_the_coupling_eV": 4.38, "valence_top_at": "L", "conduction_bottom_at": "Γ", "valence_spin_splitting_meV": 0, "valence_spin_splitting_coefficient_α_eV_Å": 0, "conduction_spin_splitting_meV": 0, "conduction_spin_splitting_coefficient_α_eV_Å": 0}, "structure": {"cell": {"a": 10.674}, "sites": [["Fr", "8c", 0.25, 0.25, 0.25], ["Ag", "4a", 0, 0, 0], ["Y", "4b", 0.5, 0.5, 0.5], ["Cl", "24e", 0.2542, 0, 0]], "relaxed_in": "r²SCAN+rVV10", "starting_structure": "a guess, made by putting other elements into another crystal's structure, with its cell estimated from like compounds, by learned potentials and a fit to DFT's volumes"}, "ground_state": {"method": "r²SCAN+rVV10", "program": "dft", "energy_above_hull_meV_per_atom": 0, "magnetic_order": "none"}, "notes_on_the_results": {"notes": ["Without the coupling, neither edge is a threefold level that lies clear of the other bands, so no split-off energy is given."]}, "run_times": {"this_property": ["r²SCAN single point, 2 runs (10 atoms): 9 s (3×3×3 k-mesh) and 12 s (5×5×5 k-mesh) on 4 vCPUs (Intel Xeon).", "r²SCAN single point with band energies, 2 runs (10 atoms, 3×3×3 k-mesh): 6 s (bands at 5 k-points) and 9 s (bands at 21 k-points) on 4 vCPUs (Intel Xeon).", "r²SCAN+SOC single point with band energies (10 atoms, 3×3×3 k-mesh, with a search for the band edges over many further k-points): 71 s on 16 vCPUs (Intel Xeon).", "Together these used 21 vCPU-minutes."]}}